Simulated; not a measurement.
{"material": "amorphous SiO₂/largely crystalline HfO₂ with an oxide layer of 50% Ga and 50% In", "family": "dipole layers between amorphous silica and largely crystalline hafnia", "design": {"dopant": "Ga", "codopant": "In", "share": 50}, "added_cations_1e14_per_cm2": {"Ga": 3.63, "In": 3.63}, "method": "Learned potentials made this structure. NEP89 quenched the two films, and PET-MAD relaxed them, and then, with every mass set to 25 u, melted the middle of the stack at 5000 K, held it at 3200 K for 4.5 ps, cooled it to 1400 K in 9 ps and then to 100 K, and relaxed it. r²SCAN at 500 eV (PAW, Γ point, dipole correction) then relaxed it for up to 12 steps, towards 0.12 eV/Å. Atoms tagged 0 stayed where the potentials put them, and those tagged 2 moved as one body. The undoped stacks' and crystalline oxides' values were calculated beforehand in the DFT code, with the same PAW files. A threshold shift is the vacuum step of a blank, which is the same stack with a layer of HfO₂, less this stack's.", "check_against_measurements": "This method missed its check: for six elements, differences between mean shifts were 0.32 V off, where 0.25 was allowed and predicting no change gives 0.44. That supports a large change's direction, and not its size. The other quantities are unchecked. No measured shift was compared for Ga. No measured shift was compared for In.", "limits": "There is no silicon channel, gate metal or fixed charge, and the layer was put at the interface by hand. The potentials have no explicit long-range electrostatics. PET-MAD's energies favour large dipoles more than r²SCAN's do, so it probably exaggerates differences between layers. The slab's free faces can set its gap. The melt's height is fixed by an assumed volume for each oxide, which the added thickness mostly repeats.", "note": "This is one small glass. Its step scatters from glass to glass by 0.6 to 1.2 V, depending on the layer, so only the mean of many is a prediction. A state's shares are as the DFT code divides it among the atoms, and another division would give other shares.", "zero_of_the_shifts": "The blank only adds HfO₂ to HfO₂, which should shift nothing, yet its vacuum step lies 0.26 ± 0.05 V from that of the stack with no layer, for an unknown cause. So the zero of these shifts is unsure by about that much, and those from the blank were mostly more negative than the measured ones. This layer's mean shift is negative from the blank and positive from the stack with no layer, so the calculation doesn't show which way it moves a threshold.", "threshold_shift_of_all_cells_V": {"mean": -0.091, "standard_error": 0.069, "cells": 128, "mean_from_the_stack_with_no_layer": 0.173}, "r2SCAN": {"vacuum_step_hafnia_less_silica_eV": -1.224, "slab_gap_eV": 3.69, "highest_filled_state_shares": {"O": 0.96, "Si": 0.02, "Hf": 0.0, "Ga": 0.01, "In": 0.01}, "lowest_empty_state_shares": {"O": 0.58, "Si": 0.03, "Hf": 0.07, "Ga": 0.05, "In": 0.26}, "threshold_shift_V": -0.478, "largest_force_left_eV_per_angstrom": 0.592, "dopants": {"Ga": {"effective_coordination_number": 4.11, "oxygen_bond_angstrom": 1.86, "share_of_its_oxygens_on_Si": 0.56, "share_of_its_oxygens_on_Hf": 0.44}, "In": {"effective_coordination_number": 5.57, "oxygen_bond_angstrom": 2.181, "share_of_its_oxygens_on_Si": 0.4, "share_of_its_oxygens_on_Hf": 0.65}}, "Si_O_Si_bridges": 40, "oxygens_on_one_Si": 16, "O_O_bonds": 0}, "structure_from_the_learned_potentials": {"cell_angstrom": [10.5, 10.5, 29.0], "elements": "O O O O O Si Si Si Si O Si Si O O O O O O O O Si Si O O Si Si O O O O Si O O Si Si O O Si O O Si Si Si Si O Si O O O O O O Si Si O O O Si O O O O O Si O O O O O Si O O Hf O Hf Hf Hf Hf O O O O O O O O O O O Hf O O O O O O O O O O O O O O Hf Hf Hf O O O O O Hf Hf Hf O O O O O Hf Hf Hf Hf Hf Hf O Hf O Hf Hf O O O O O Hf Hf O O Hf O O O Ga O O O O Ga O In O O In In O O O Ga O O In Ga", "tags": "01101001111001001110010101100011110000111111101110000111000000000011100122111121112121122122212112121221121221212121121212212222112211112122211211111111111111111111", "positions_angstrom": [[1.5, 6.109, 8.766], [0.455, 0.188, 11.958], [8.834, 9.128, 11.341], [9.453, 1.032, 5.44], [7.881, 6.909, 12.084], [4.208, 8.184, 6.445], [9.647, 2.476, 6.234], [6.651, 5.876, 12.182], [9.229, 7.591, 11.593], [3.673, 9.48, 10.676], [7.628, 4.12, 9.798], [3.072, 6.487, 8.633], [7.533, 4.379, 8.136], [9.328, 3.412, 12.967], [8.498, 3.562, 5.821], [2.8, 2.696, 7.759], [2.256, 1.312, 10.086], [0.273, 2.578, 10.95], [2.508, 7.948, 12.389], [9.347, 2.106, 7.798], [7.524, 4.675, 6.55], [10.106, 3.885, 11.638], [7.769, 8.031, 7.878], [5.85, 6.855, 16.003], [6.704, 9.218, 7.908], [0.377, 7.227, 9.102], [7.036, 5.056, 13.585], [3.265, 4.152, 5.674], [8.193, 6.123, 6.165], [9.105, 8.671, 5.638], [1.406, 1.558, 11.442], [6.337, 2.521, 12.716], [9.45, 0.577, 9.849], [6.863, 1.669, 11.469], [9.963, 10.041, 5.951], [0.976, 9.902, 5.432], [5.645, 8.907, 6.723], [2.952, 1.328, 8.623], [5.805, 0.507, 11.124], [2.215, 2.025, 12.726], [3.937, 4.653, 15.714], [2.731, 8.172, 10.768], [9.382, 0.114, 11.362], [5.379, 8.36, 15.586], [0.82, 4.782, 12.27], [2.338, 2.895, 6.202], [8.258, 1.02, 12.06], [3.5, 6.868, 10.155], [6.646, 5.032, 10.763], [3.351, 7.867, 7.798], [0.69, 3.065, 6.07], [9.98, 10.101, 7.573], [4.397, 5.188, 6.313], [4.953, 10.215, 10.02], [5.893, 9.116, 9.306], [9.684, 9.591, 14.574], [5.934, 4.643, 6.11], [2.359, 10.478, 6.047], [3.961, 5.355, 7.881], [3.424, 9.337, 5.625], [2.252, 0.192, 7.679], [2.692, 1.472, 5.452], [4.458, 0.77, 8.887], [8.807, 7.499, 6.771], [10.143, 7.243, 7.635], [4.354, 6.725, 5.698], [9.724, 6.944, 10.187], [9.115, 4.387, 10.43], [7.187, 2.568, 10.125], [9.003, 0.622, 8.355], [7.481, 0.161, 7.925], [1.328, 8.362, 9.903], [3.925, 5.022, 23.14], [5.075, 3.271, 23.564], [0.213, 10.291, 18.248], [5.57, 6.752, 18.137], [10.169, 6.519, 17.435], [9.544, 2.686, 16.682], [10.325, 3.28, 23.568], [3.85, 10.26, 19.487], [3.909, 3.405, 19.202], [1.287, 1.498, 17.837], [2.633, 3.278, 23.515], [9.171, 6.56, 19.197], [5.396, 5.022, 21.75], [9.143, 2.903, 18.798], [9.222, 10.31, 19.607], [5.395, 8.524, 21.748], [10.322, 10.279, 23.563], [8.111, 8.47, 19.463], [7.88, 10.278, 23.514], [7.922, 8.527, 21.556], [5.396, 1.525, 21.746], [6.808, 8.518, 17.912], [2.63, 10.275, 23.511], [9.249, 0.654, 16.97], [1.458, 7.845, 15.207], [2.674, 1.53, 21.556], [8.077, 3.222, 15.447], [2.673, 8.529, 21.551], [1.538, 3.34, 19.915], [5.072, 10.274, 23.561], [5.07, 6.772, 23.563], [5.463, 4.038, 15.732], [0.842, 8.951, 13.724], [1.261, 10.28, 22.038], [2.738, 1.702, 19.363], [7.924, 5.026, 21.559], [10.321, 6.776, 23.564], [1.392, 10.306, 19.929], [7.878, 6.78, 23.514], [3.957, 6.938, 19.246], [6.514, 3.274, 22.039], [7.897, 1.432, 19.482], [1.264, 3.28, 22.04], [3.85, 1.462, 17.417], [6.716, 6.83, 19.868], [7.925, 1.53, 21.558], [6.732, 10.187, 19.912], [7.882, 3.278, 23.515], [2.521, 5.083, 19.219], [3.923, 8.523, 23.137], [9.173, 8.527, 23.142], [8.149, 4.719, 19.29], [6.51, 6.774, 22.039], [9.176, 5.026, 23.143], [2.629, 6.779, 23.507], [3.928, 1.524, 23.139], [1.52, 6.846, 19.946], [8.501, 9.073, 15.983], [6.512, 10.275, 22.038], [0.145, 8.529, 21.752], [5.263, 6.623, 12.408], [6.626, 1.499, 17.883], [10.37, 7.616, 12.721], [6.867, 3.235, 19.956], [9.177, 1.529, 23.143], [2.724, 8.535, 19.521], [0.146, 1.533, 21.752], [2.674, 5.024, 21.554], [1.259, 6.778, 22.035], [9.572, 8.596, 17.748], [4.166, 8.372, 14.532], [0.144, 5.028, 21.75], [2.64, 8.947, 16.094], [8.742, 7.048, 15.899], [3.886, 5.31, 17.246], [1.725, 8.882, 17.767], [0.589, 2.651, 15.486], [7.67, 3.279, 13.634], [2.124, 0.029, 15.308], [7.362, 5.312, 15.722], [4.419, 8.798, 16.929], [6.619, 5.001, 17.963], [5.374, 10.362, 18.129], [1.585, 3.663, 13.839], [3.375, 5.501, 14.429], [6.617, 9.342, 15.33], [1.228, 5.381, 17.75], [2.291, 1.671, 16.172], [2.972, 3.321, 15.492], [9.102, 4.814, 17.231], [5.323, 3.14, 17.696], [3.796, 6.964, 13.372]]}, "structure_after_r2SCAN": {"cell_angstrom": [10.5, 10.5, 29.0], "elements": "O O O O O Si Si Si Si O Si Si O O O O O O O O Si Si O O Si Si O O O O Si O O Si Si O O Si O O Si Si Si Si O Si O O O O O O Si Si O O O Si O O O O O Si O O O O O Si O O Hf O Hf Hf Hf Hf O O O O O O O O O O O Hf O O O O O O O O O O O O O O Hf Hf Hf O O O O O Hf Hf Hf O O O O O Hf Hf Hf Hf Hf Hf O Hf O Hf Hf O O O O O Hf Hf O O Hf O O O Ga O O O O Ga O In O O In In O O O Ga O O In Ga", "tags": "01101001111001001110010101100011110000111111101110000111000000000011100122111121112121122122212112121221121221212121121212212222112211112122211211111111111111111111", "positions_angstrom": [[1.5, 6.109, 8.766], [0.577, 0.375, 11.974], [9.391, 9.144, 11.679], [9.453, 1.032, 5.44], [7.622, 7.245, 11.696], [4.208, 8.184, 6.445], [9.647, 2.476, 6.234], [6.506, 6.102, 11.955], [9.184, 7.517, 11.607], [3.688, 9.527, 10.675], [7.596, 4.157, 9.761], [3.072, 6.487, 8.633], [7.533, 4.379, 8.136], [9.241, 3.692, 12.763], [8.498, 3.562, 5.821], [2.8, 2.696, 7.759], [2.265, 1.397, 10.075], [0.155, 2.569, 10.891], [2.232, 8.062, 12.204], [9.347, 2.106, 7.798], [7.524, 4.675, 6.55], [10.081, 3.995, 11.439], [7.769, 8.031, 7.878], [5.695, 7.309, 15.621], [6.704, 9.218, 7.908], [0.397, 7.258, 9.064], [6.986, 5.362, 13.35], [3.265, 4.152, 5.674], [8.193, 6.123, 6.165], [9.105, 8.671, 5.638], [1.448, 1.748, 11.424], [6.356, 2.58, 12.711], [9.366, 0.444, 9.863], [6.899, 1.702, 11.494], [9.963, 10.041, 5.951], [0.976, 9.902, 5.432], [5.645, 8.907, 6.723], [2.952, 1.328, 8.623], [5.845, 0.538, 11.122], [2.265, 2.404, 12.598], [3.835, 5.076, 15.502], [2.667, 8.286, 10.63], [9.507, 0.235, 11.418], [5.203, 8.807, 15.212], [0.838, 4.914, 11.882], [2.338, 2.895, 6.202], [8.279, 1.01, 12.088], [3.451, 6.938, 10.142], [6.583, 5.092, 10.659], [3.351, 7.867, 7.798], [0.69, 3.065, 6.07], [9.98, 10.101, 7.573], [4.397, 5.188, 6.313], [4.985, 10.244, 10.024], [5.909, 9.126, 9.318], [9.578, 9.866, 14.375], [5.934, 4.643, 6.11], [2.359, 10.478, 6.047], [3.961, 5.355, 7.881], [3.424, 9.337, 5.625], [2.252, 0.192, 7.679], [2.692, 1.472, 5.452], [4.458, 0.77, 8.887], [8.807, 7.499, 6.771], [10.143, 7.243, 7.635], [4.354, 6.725, 5.698], [9.797, 7.011, 10.206], [9.112, 4.494, 10.228], [7.238, 2.602, 10.158], [9.003, 0.622, 8.355], [7.481, 0.161, 7.925], [1.325, 8.484, 9.71], [3.709, 5.541, 22.756], [4.859, 3.79, 23.18], [0.054, 10.783, 17.892], [5.389, 7.279, 17.769], [10.075, 7.04, 17.123], [9.54, 3.193, 16.44], [10.109, 3.8, 23.184], [3.691, 10.726, 19.178], [3.747, 3.927, 18.894], [1.081, 2.041, 17.507], [2.417, 3.798, 23.131], [9.0, 7.069, 18.865], [5.179, 5.541, 21.366], [9.017, 3.406, 18.545], [9.058, 10.796, 19.262], [5.178, 9.043, 21.364], [10.105, 10.799, 23.179], [7.952, 8.963, 19.105], [7.663, 10.797, 23.13], [7.705, 9.047, 21.172], [5.18, 2.044, 21.361], [6.702, 9.047, 17.504], [2.414, 10.794, 23.127], [9.085, 1.18, 16.686], [1.281, 8.144, 15.043], [2.458, 2.05, 21.172], [8.0, 3.672, 15.275], [2.456, 9.048, 21.167], [1.358, 3.86, 19.539], [4.856, 10.793, 23.177], [4.854, 7.291, 23.179], [5.358, 4.488, 15.501], [0.471, 8.856, 13.422], [1.044, 10.799, 21.654], [2.554, 2.214, 19.024], [7.707, 5.545, 21.175], [10.105, 7.296, 23.18], [1.211, 10.837, 19.559], [7.662, 7.3, 23.13], [3.797, 7.449, 18.924], [6.297, 3.794, 21.654], [7.752, 1.902, 19.095], [1.047, 3.8, 21.656], [3.706, 1.936, 17.196], [6.508, 7.402, 19.497], [7.709, 2.049, 21.173], [6.545, 10.696, 19.537], [7.666, 3.797, 23.131], [2.376, 5.597, 18.866], [3.706, 9.042, 22.753], [8.957, 9.046, 22.758], [8.037, 5.218, 18.954], [6.293, 7.293, 21.655], [8.96, 5.546, 22.759], [2.412, 7.298, 23.123], [3.712, 2.043, 22.755], [1.314, 7.359, 19.551], [8.262, 9.541, 15.728], [6.295, 10.795, 21.654], [-0.072, 9.048, 21.368], [5.116, 6.825, 12.203], [6.495, 1.96, 17.505], [10.052, 7.204, 12.922], [6.655, 3.742, 19.531], [8.96, 2.048, 22.759], [2.571, 9.035, 19.16], [-0.07, 2.052, 21.368], [2.458, 5.543, 21.17], [1.042, 7.297, 21.651], [9.424, 9.09, 17.424], [3.974, 8.776, 14.172], [-0.072, 5.547, 21.366], [2.459, 9.386, 15.759], [8.556, 7.511, 15.652], [3.773, 5.847, 16.966], [1.547, 9.365, 17.433], [0.505, 3.125, 15.159], [7.611, 3.594, 13.487], [2.041, 0.5, 15.103], [7.261, 5.759, 15.469], [4.275, 9.216, 16.585], [6.524, 5.567, 17.618], [5.186, 10.86, 17.774], [1.607, 4.096, 13.607], [3.199, 5.84, 14.185], [6.434, 9.78, 14.915], [1.112, 5.853, 17.376], [2.209, 2.108, 15.911], [2.891, 3.75, 15.34], [9.039, 5.3, 16.952], [5.262, 3.644, 17.506], [3.673, 7.267, 13.151]]}, "run_times": ["melt and quench of 2 cells with the learned potential PET-MAD, 64 runs (164 atoms): 2,065 to 4,685 s each on 4 vCPUs (AMD EPYC, Intel Xeon).", "r²SCAN relaxation, 128 runs (164 atoms): 97 to 764 s each on 16 vCPUs (AMD EPYC, Intel Xeon).", "HSE06 single point, 4 runs (164 atoms): 404 to 773 s each on 16 vCPUs (AMD EPYC, Intel Xeon)."]}